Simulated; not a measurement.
{"formula": "Rb2BO3", "space_group": "P6_3/mmc", "property": "band gap", "method": {"name": "HSE06, without phonons or spin–orbit coupling", "program": "dft", "known_error": "We have no test on such magnets, and in our tests on 44 magnetic insulators of 3d metals HSE06 missed the measured gap by 0.7 eV on average."}, "notes": ["Whether the gap is direct is judged in the zone of the magnetic cell, which is twice as large as the crystal's primitive cell and folds its bands.", "The remaining notes are on the crystal's structure and ground state.", "r²SCAN can choose the wrong magnetic order, or give one to a crystal that really has none."], "caution": "The crystal's structure or ground state is in some doubt; see the notes after the results.", "structure": {"cell": {"a": 6.158, "c": 7.144}, "sites": [["Rb", "2a", 0, 0, 0], ["Rb", "2c", "1/3", "2/3", 0.25], ["B", "2d", "1/3", "2/3", 0.75], ["O", "6h", 0.7941, 0.5882, 0.25]], "relaxed_in": "r²SCAN", "starting_structure": "a calculated one from the Alexandria database"}, "values": {"band_gap_eV": 2.03, "gap_type": "indirect", "least_direct_gap_eV": 2.14, "sizes_of_the_largest_moments_within_atomic_spheres_μB": {"O": 0.23}}, "ground_state": {"method": "r²SCAN", "program": "dft", "energy_above_hull_meV_per_atom": 54, "band_gap_eV": 1.17, "magnetic_order": "antiferromagnetic", "kind_of_order_is_decided_in_this_method": false}, "notes_on_the_results": {"notes": ["The remaining notes are on the crystal's structure and ground state.", "The magnetic order is undecided, since the lowest states are too close to rank with confidence.", "The gap depends on the order: in r²SCAN and on the same k-points, another state, with a net moment of 1.0 μB per formula unit, has a gap that is 0.06 eV narrower."]}, "run_times": {"this_property": ["HSE06 single point with band energies (24 atoms, 18 k-points, bands at 6 k-points, spin-polarised): 30 s on 16 vCPUs (AMD EPYC)."]}}